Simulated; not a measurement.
{"formula": "Ti2Sn(PO4)3", "space_group": "R-3c", "property": "band gap and magnetic moments under pressure", "method": {"name": "r²SCAN+U (U = 1.4 eV on Ti), from cells of slightly less and more volume with the shape and atoms relaxed, at 0 K", "program": "dft", "known_error": "In our tests of r²SCAN on nine mostly stiff crystals without moments, the gap's dE/d ln V was on average 1.0 eV from the measured one and its dE/dP 7 meV per GPa, though a soft crystal's error per GPa can be many times that, and those tests say nothing of a magnet's slopes."}, "notes": ["The slopes leave out spin–orbit coupling, which can change them.", "The remaining notes are on the crystal's structure and ground state.", "r²SCAN+U can choose the wrong magnetic order, or give one to a crystal that really has none.", "A U can give moments to a compound with one d electron that really has none, as it does the metal SrVO₃, and VO₂, whose ions really pair."], "caution": "Some of these results are doubtful; see the notes after them.", "values": {"gap_slope_with_pressure_meV_per_GPa": -6.1, "gap_slope_with_log_volume_eV": 0.82, "least_direct_gap_slope_with_log_volume_eV": null, "log_moment_slope_with_log_volume": 0.52, "hydrostatic_bulk_modulus_GPa": 134}, "structure": {"cell": {"a": 8.596, "c": 22.45}, "sites": [["Ti", "12c", 0, 0, 0.149], ["Sn", "6b", 0, 0, 0], ["P", "18e", 0.2893, 0, 0.25], ["O", "36f", 0.0237, 0.2028, 0.1938], ["O", "36f", 0.0245, 0.19, 0.9112]], "relaxed_in": "r²SCAN+U (U = 1.4 eV on Ti)", "starting_structure": "a calculated one from the Materials Project"}, "ground_state": {"method": "r²SCAN+U", "program": "dft", "energy_above_hull_meV_per_atom": 24, "band_gap_eV": 0.16, "band_gap_with_spin_orbit_eV": 0.16, "magnetic_order": "ferromagnetic", "kind_of_order_is_decided_in_this_method": false}, "notes_on_the_results": {"notes": ["With 1% less and more volume (steps of 0.01 in ln V), and the shape and atoms relaxed, in the same magnetic order, the pressure changes by +1.37 and −1.31 GPa, which is a bulk modulus of 134 GPa. Each 1% of volume changes a by 0.35% and c by 0.29%.", "The r²SCAN+U gap changes by −8 meV when squeezed and by +8 meV when stretched, so dE/d ln V is 0.82 eV and dE/dP is −6.1 meV per GPa.", "The least direct gap changes by −6 meV when squeezed and by +1 meV when stretched. Those make no single slope. The squeezed side alone gives a dE/d ln V of 0.62 eV and the stretched side 0.12, and neither counts as a result.", "The integral of the spin density's size, which is 0.07 μB per atom, changes by −0.51% when squeezed and by +0.54% when stretched, so d ln m/d ln V is 0.52. The net moment doesn't change.", "A slope of under 1 eV in the volume is within the method's error, so even its sign is unsure.", "The remaining notes are on the crystal's structure and ground state.", "The magnetic order is undecided, since the lowest states are too close to rank with confidence."]}, "run_times": {"this_property": ["r²SCAN+U relaxation in a fixed cell, 5 runs (36 atoms, 108 k-points, spin-polarised): from 22 s (1 step) to 58 s (5 steps) on 16 vCPUs (AMD EPYC), summing to 3.2 min.", "r²SCAN+U single point with band energies, 3 runs (36 atoms, 108 k-points, spin-polarised): from 37 s (bands at 52 k-points) to 45 s (bands at 51 k-points) on 16 vCPUs (AMD EPYC), summing to 2.0 min.", "Together these used 85 vCPU-minutes."]}}